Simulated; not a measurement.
{"formula": "Gd2CBr", "space_group": "P6_3/mmc", "property": "surface energy and work function", "of": {"face": "(0 0 0 1)", "termination": "half a plane of Br, with Gd at 2.29 Å beneath it as cut"}, "method": {"name": "r²SCAN on a slab", "program": "dft", "known_error": "In our r²SCAN tests on four faces of Fe and Ni, work functions were 0.25 to 1.0 eV too low, and Fe's mean surface energy matched measurement; other magnets' are untested."}, "notes": ["The slab was started in the crystal's magnetic order, and no other was tried at the face.", "The surface stress is rough: in our test on one face of a metal, it went from 0.8 to 1.9 N/m with the mesh and the thickness.", "The moments are sizes, for each element's outermost atoms, however deep those lie. Each is within a sphere whose radius is about 0.4 of its atom's shortest bond, so a change in that bond at the face changes the value by that alone.", "The cut leaves half of one plane on each side, and a face that ends in a whole plane can have very different values.", "The cut breaks 24.9 Gd–Br (3.14 Å) bonds per nm², for the two new faces together.", "The slab is bare and stoichiometric. A learned potential (PET-OMat, with Tb for Gd) chose its cut and starting positions, from which r²SCAN relaxed it. A reconstruction may have been missed, and no other thickness was tried.", "The remaining notes are on the crystal's structure and ground state.", "r²SCAN can choose the wrong magnetic order in a metal."], "values": {"surface_energy_J_per_m2": 0.42, "work_function_eV": 3.97, "tensile_surface_stress_averaged_over_directions_N_per_m": 0.6, "outer_atoms_move_out_from_slab_middle_A": {"Br": -0.17}, "moment_within_spheres_of_topmost_atoms_μB": {"Gd": 7.11}, "their_moment_within_spheres_in_the_crystal_μB": {"Gd": 7.05}}, "structure": {"cell": {"a": 3.733, "c": 14.295}, "sites": [["Gd", "4f", "1/3", "2/3", 0.5899], ["C", "2a", 0, 0, 0], ["Br", "2c", "1/3", "2/3", 0.25]], "relaxed_in": "r²SCAN", "starting_structure": "a calculated one from the Materials Project", "slab": {"atoms": 16, "thickness_A": 14.3, "surface_cell": {"a": 3.73, "b": 6.47, "gamma": 90.0}}}, "ground_state": {"method": "r²SCAN", "program": "dft", "energy_above_hull_meV_per_atom": 0, "magnetic_order": "ferromagnetic"}, "notes_on_the_results": {"notes": ["Another cut of this face gives 0.55 J/m², as the mean of its two sides."]}, "run_times": {"this_property": ["The learned potential PET-OMat, first guess at the structure, which DFT may not use (8 atoms): 7 s on 4 vCPUs (AMD EPYC).", "The learned potential PET-OMat, screening and relaxations of candidate slabs, 3 runs (at most 96 atoms): from 49 s (1 face) to 3.1 min (13 faces) on 16 vCPUs (AMD EPYC), summing to 4.9 min.", "r²SCAN relaxation in a fixed cell, 4 runs (spin-polarised, cell with vacuum, 6 steps): from 9 s (8 atoms, 100 k-points) to 2.5 min (32 atoms, 30 k-points) on 16 vCPUs, summing to 6.8 min.", "r²SCAN single point (8 atoms, 225 k-points, spin-polarised, cell with vacuum): 73 s on 4 vCPUs (Intel Xeon).", "r²SCAN single point, 7 runs (spin-polarised): from 21 s (8 atoms, 1,125 k-points) to 8.7 min (32 atoms, 60 k-points, cell with vacuum) on 16 vCPUs, summing to 18 min.", "Together these used 7.9 vCPU-hours.", "These runs were for 4 cuts of its faces together."]}}